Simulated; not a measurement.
{"formula": "Cd2P3I", "space_group": "C2/c", "property": "band gap", "method": {"name": "HSE06, without phonons or spin–orbit coupling, but for the values that name the coupling", "program": "dft", "known_error": "In our tests on 150 semiconductors to which it gave 1 to 4 eV, HSE06 missed the measured gap by 0.3 eV on average, and was up to about 1 eV too narrow in ionic ones."}, "notes": ["HSE06's band edges were sought on its k-mesh, at points where the ground state's bands lie at or near their edges, and where its own levels pointed to a narrower gap. So a place that symmetry doesn't fix is usually taken from those bands, and is only rough.", "The change that spin–orbit coupling makes to the gap is from HSE06 made self-consistent with it.", "Coordinates of k are in the reciprocal axes of the conventional cell.", "The remaining notes are on the crystal's structure and ground state.", "A measured crystal that otherwise matches it is reported with a distortion to a lower symmetry, which the calculated one lacks."], "structure": {"cell": {"a": 8.319, "b": 9.355, "c": 7.582, "beta": 99.58}, "sites": [["Cd", "8f", 0.2485, 0.1424, 0.2205], ["P", "4e", 0, 0.305, 0.25], ["P", "8f", 0.1106, 0.4545, 0.4612], ["I", "4e", 0, 0.8788, 0.25]], "relaxed_in": "r²SCAN", "starting_structure": "a calculated one from the Materials Project"}, "values": {"band_gap_eV": 1.79, "gap_type": "indirect", "valence_top_at": "near k = (0.74, 0, −0.22)", "conduction_bottom_at": "near k = (0, 0.5, 0)", "least_direct_gap_eV": 2.3, "least_direct_gap_at": "near k = (0, 0.44, 0)", "band_gap_with_spin_orbit_eV": 1.78, "least_direct_gap_with_spin_orbit_eV": 2.28}, "measured": ["Measured: band gap 1.74 eV (powder).", "Measured on Cd2P3I (Cc): band gap 1.83 eV."], "ground_state": {"method": "r²SCAN", "program": "dft", "energy_above_hull_meV_per_atom": 4, "band_gap_eV": 1.41, "band_gap_with_spin_orbit_eV": 1.41, "magnetic_order": "none"}, "run_times": {"this_property": ["HSE06 single point with band energies, 2 runs (12 atoms): 12 s (18 k-points, bands at 3 k-points) and 46 s (63 k-points, bands at 9 k-points) on 16 vCPUs (AMD EPYC).", "HSE06+SOC single point with band energies (12 atoms, 18 k-points, bands at 3 k-points): 2.5 min on 16 vCPUs (AMD EPYC).", "Together these used 55 vCPU-minutes."]}}